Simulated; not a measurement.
{"title": "Selective deposition: a molecule's loss from a full layer of BuPO₃H₂ [butylphosphonic acid] on bare Ru(0001), by H₂O [water]", "notation": "A star marks what is bound to the surface. Where an atom or a bond is called the face's, it may be the layer's.", "scope": "Only a few sorts of loss were searched, and “the by-product” is whatever leaves the layer. The co-reactant has to react within the layer. Any that splits elsewhere on the metal and diffuses in is left out. No other isomer of what leaves was searched.", "series": [{"series": "Selective deposition: a molecule's loss from a layer of BuPO₃H₂ [butylphosphonic acid] on each surface, by H₂O [water]", "what_changes": "the surface"}, {"series": "Selective deposition: a molecule's loss from a layer of each inhibitor on bare Ru(0001), by H₂O [water]", "what_changes": "the inhibitor"}, {"series": "Selective deposition: a molecule's loss from a layer of BuPO₃H₂ [butylphosphonic acid] on bare Ru(0001), by each co-reactant", "what_changes": "the co-reactant"}], "method": {"slab": "The slab was cut from the bulk crystal, with 4 atomic layers. The lowest 2 are held at the bulk's places. Its pattern was then repeated in a wider cell. It carries a layer of PC₄H₁₀O₃ from BuPO₃H₂, held by O–Ru bonds (BuPO₃H₂ → PC₄H₁₀O₃* + ½ H₂), with 9 in the cell, or 5.7 per nm². Learned potentials proposed that packing, and it's full by our own criterion. For each sort of loss up to three molecules were tried, from the half that the potential finds better held (or the nearest pairs, for a disulfide), and the easiest is given. A weaker one may go sooner, and the last ones later. For this record DFT relaxed all but the 50 held atoms of the slab's 262 (Ru₁₀₀P₉C₃₆H₉₀O₂₇), in a periodic cell of 13.49 by 13.49 Å at 120° (1.57 nm²) that is 32.5 Å high.", "dft": "Plane-wave PAW DFT, with a cutoff of 540 eV (around which the plane waves fade out), a 2×2 mesh of k-points shifted from Γ by 0.5 and 0.5 of a step, Gaussian smearing of 0.2 eV and a dipole correction. Each gas is one molecule in a box, at the same cutoff. Structures were converged on r²SCAN+rVV10's own forces, to 0.03 eV/Å unless a doubt says otherwise, by our optimiser, in which a learned potential only chooses the next point. Each energy is then a single point with a search for lower electronic states, magnetic ones included. The values in optB88-vdW, rev-vdW-DF2 and RPBE are such single points on r²SCAN+rVV10's structures, and not those methods' own minima or saddles. RPBE has no dispersion term, so can put a state that dispersion binds, as it does a large adsorbed molecule, far too high.", "search_for_poses": "The bound state is the lowest unreacted one that the searches for reactions met, so only places near the reacting sites were tried.", "search_for_reactions": "The sorts of reaction were chosen by rule, from the molecule's groups and the face's sites. Each was searched with the potential PET-MAD (PET-MAD-S 1.6, learned from r²SCAN without spin), with D3(BJ) added, from many docked starts at a few sites of each kind, by climbing from half-made bonds and by driving them. DFT followed the likeliest paths of the likeliest sorts, going by their tops and by how firmly their products are held. A product is its own path's, and a lower one may lie at another site. A saddle has a negative curvature in DFT, and was followed down on both sides. No barrier was searched for between the gas, the bound state and a path's own start. A lower path, or another reaction altogether, may exist.", "warnings": "The optimiser's points go through the program's interface for dynamics, which can warn of a trajectory's energy whenever the search jumps to an unrelated structure. A real change of electronic state at a given structure shows against its single point, and is then listed as a doubt.", "states": "All of these are r²SCAN+rVV10's, unless a key names another method. An atom's number is its place in the cell, and a bonded neighbour is any atom within about 1.3 times the sum of the covalent radii, which at a saddle can be a mere contact. Energies count from the surface before the step, with any arriving gas far away. An imaginary wavenumber is from DFT's curvature along a direction that the optimiser's model gave, so its size is a lower limit. Where a molecule has no bound empty level, its LUMO is a state of its box. A d band's centre is taken from 10 eV below the Fermi level to 5 eV above. The dipole is the whole cell's, and is positive where its positive end is on top. Lists of vibrations hold the other atoms still, and so can give a smaller imaginary one. Positions are those of the molecule and the atoms that hold it, with the vacuum along +z."}, "known_errors": ["This method's transition states missed our check against measurements: r²SCAN+rVV10 put 18 of 19, mostly of small molecules on silicon and metals, lower against the gas than experiments do, and was off by 0.38 eV on average (76% of their mean size, or 3.7 decades in a rate at 250 °C), and rev-vdW-DF2 by 0.30 eV (59%). A second check judged r²SCAN+rVV10's mean errors by pass marks that we fixed beforehand. Its measurements are mostly of small molecules, and its desorptions mostly of weakly bound ones, near 200 K. The 55 free-energy barriers to desorption from metals were 22% off, mostly too high, which passes, but is no better than guessing one value for all (rev-vdW-DF2 was 30% off, mostly too low, and misses). Without Au and Ag r²SCAN+rVV10's error is 32%, which would miss. The 31 on bare oxides and graphite were 18% off, which passes (rev-vdW-DF2 was 29% off, and misses). The 20 prefactors of desorption were 1.5 decades off, mostly too high, which only just passes, but is no better than guessing one value for all. The 16 free-energy barriers to a first reaction on metals were 26% off, mostly too low, which misses (rev-vdW-DF2 was 26% off, mostly too low, and misses). The 14 free-energy barriers to a layer's decomposition on metals were 51% off, mostly too high, which misses, and is no better than guessing one value for all (rev-vdW-DF2 was 50% off, and misses). The worst was four times too high, in a perfect layer that left its fragments no free site, and 3 more layers gave no value. The 10 chances that a precursor reacts at a collision were 4.2 decades off, too high in 8, which misses, and is no better than guessing one value for all (rev-vdW-DF2 was 4.0 decades off, too high in 8, and misses). About half of those references are our estimates from the dose that saturates a face, whereas the calculation is for its best site. The 12 chances that H₂ or CH₄ reacts at a collision with a metal were 1.6 decades off, too high in 12, which passes (rev-vdW-DF2 was 1.0 decades off, too high in 10, and passes). The 43 full layers' densities were 27% off, which misses. On metals the outcome was right for 42 of 43 molecules that react on heating, and 18 of 27 that leave whole, which misses. Another 5 of its slowest cases hadn't ended. No rate was checked for a precursor of Mo, Ru or Hf, on a native oxide, or for any precursor on a layer.", "Outside the rates, energies are electronic ones, extrapolated to no smearing, with no zero-point, thermal or entropy terms and no spin–orbit coupling. They hold for this slab and coverage, and the slab's size wasn't varied for this case.", "The layer is one small, perfect patch, and its neighbours' rearranging adds noise to every energy. A molecule beside a gap, a step or an earlier loss may go much sooner. One that has made further bonds to the face or to its neighbours, which this layer leaves out, may go much later.", "These are calculated steps on ideal slabs, and no forecast of whether or where a film grows, even where the methods agree. A rule that we built on such steps called 22 of 50 published cases of selective deposition rightly (44%), where always saying “no selectivity” gets 25."], "doubts": ["Some of these results are doubtful; see the notes after them."], "binding": {"value": {"quantity": "adsorption energy, which is negative where it binds. With its sign turned it's the barrier to desorption, if none lies in the way of adsorption"}, "held_by": "1 bond between its O and the face's Ru, 3 hydrogen bonds between its H and the face's O and 1 hydrogen bond between its H and the face's P", "shortest_distances_Å": {"its O to the face's Ru": 2.14, "its H to the face's O": 1.7, "its H to the face's P": 2.44}, "states": {"the surface alone": {"bonded_neighbours_Å": {"Ru92": "9 Ru at 2.53 to 2.70", "O180": "P177 1.50, Ru87 2.09"}, "bader_charges_e": {"Ru92": 0.01, "O180": -1.46}, "work_function_eV": 2.74, "d_band_centres_from_the_fermi_level_eV": {"Ru92": -1.8}, "dipole_e_Å": 2.01}, "the free molecule": {"bonded_neighbours_Å": {"O263": "H264 0.96, H265 0.96", "H264": "O263 0.96"}, "bader_charges_e": {"O263": -1.13, "H264": 0.57}, "homo_lumo_gap_eV": {"r²SCAN+rVV10": 7.22}}, "the bound molecule": {"bonded_neighbours_Å": {"Ru92": "O263 2.14, 9 Ru at 2.54 to 2.73", "O180": "P177 1.52, Ru87 2.16", "O263": "H265 0.97, H264 0.98, Ru92 2.14", "H264": "O263 0.98"}, "bader_charges_e": {"Ru92": 0.2, "O180": -1.46, "O263": -1.2, "H264": 0.63, "sum over the atoms from the gas": 0.07}, "work_function_eV": 2.96, "dipole_e_Å": 1.82}}, "vibrations": {"method": "r²SCAN+rVV10, harmonic, with imaginary wavenumbers written as negative", "moving_atoms": "H4O6", "zero_point_energy_less_the_reactants_eV": 0.1, "wavenumbers_per_cm": [3618, 3373, 2429, 1777, 1590, 1376, 1343, 1071, 1040, 997, 895, 892, 811, 774, 686, 597, 509, 491, 431, 415, 404, 389, 370, 349, 335, 328, 273, 259, 210, 190]}, "positions_Å": "Ru87 6.75 5.44 12.30; Ru92 5.43 7.80 12.29; P177 5.38 4.72 14.99; O180 6.66 5.33 14.46; O263 5.69 7.76 14.41; H264 6.23 6.97 14.62; H265 6.06 8.50 14.93"}, "reactions": [{"sort": "the group's replacement by the co-reactant", "equation": "C₄H₁₀O₃P* + H₂O → BuPO₃H₂ + OH* (path 1 of 2)", "reacting_bonds": {"bonds_to_form": ["H264–O179"], "bonds_to_break": ["O263–H264"], "pairs_that_the_search_drew_together": ["O263–Ru88"], "bonds_free_to_break_or_stay": ["O178–Ru83", "O179–Ru88", "O180–Ru87"]}, "outcome": "One saddle was found on the path.", "values": [{"quantity": "barrier, from the bound molecule to the highest saddle"}, {"quantity": "energy of the highest saddle, from the reactants apart", "eV": {"optB88-vdW": 0.06, "rev-vdW-DF2": 0.09, "RPBE": -0.5}}, {"quantity": "reaction energy with all the products on the surface, from the reactants apart"}, {"quantity": "reaction energy with the by-product in the gas, from the reactants apart"}, {"quantity": "desorption energy of the by-product, which includes the surface's relaxation afterwards, with no barrier searched for"}], "states": [{"state": "the path's start", "is": "a minimum", "energy_eV": 0.23, "lengths_Å": {"H264–O179": 1.39, "O263–H264": 1.05, "O263–Ru88": 2.17, "O178–Ru83": 2.3, "O179–Ru88": 3.64, "O180–Ru87": 2.1}, "bonded_neighbours_Å": {"Ru83": "O178 2.30, 9 Ru at 2.56 to 2.73", "Ru87": "O180 2.10, 9 Ru at 2.57 to 2.72", "Ru88": "O263 2.17, 9 Ru at 2.52 to 2.73", "O178": "H172 1.02, P177 1.60, Ru83 2.30", "O179": "P177 1.53", "O180": "P177 1.51, Ru87 2.10", "O263": "H265 1.02, H264 1.05, Ru88 2.17, Ru93 2.22", "H264": "O263 1.05"}, "bader_charges_e": {"Ru83": 0.16, "Ru87": 0.23, "Ru88": 0.15, "O178": -1.44, "O179": -1.51, "O180": -1.47, "O263": -1.24, "H264": 0.66, "sum over the atoms from the gas": 0.07}, "work_function_eV": 3.09, "dipole_e_Å": 1.71, "other_bonds_since_the_reactants": "Ru93–O263 formed, and Ru93–O250 parted"}, {"state": "the saddle", "is": "a saddle", "lengths_Å": {"H264–O179": 1.13, "O263–H264": 1.25, "O263–Ru88": 2.15, "O178–Ru83": 2.3, "O179–Ru88": 3.6, "O180–Ru87": 2.12}, "angles_deg": {"O263–H264–O179": 170, "Ru88–O179–H264": 38}, "imaginary_wavenumber_per_cm": 93, "bonded_neighbours_Å": {"Ru83": "O178 2.30, 9 Ru at 2.55 to 2.74", "Ru87": "O180 2.12, 9 Ru at 2.56 to 2.72", "Ru88": "O263 2.15, 9 Ru at 2.52 to 2.74", "O178": "H172 1.03, P177 1.59, Ru83 2.30", "O179": "H264 1.13, P177 1.55", "O180": "P177 1.50, Ru87 2.12", "O263": "H265 1.00, H264 1.25, Ru88 2.15, Ru93 2.20", "H264": "O179 1.13, O263 1.25"}, "bader_charges_e": {"Ru83": 0.15, "Ru87": 0.22, "Ru88": 0.17, "O178": -1.45, "O179": -1.49, "O180": -1.48, "O263": -1.21, "H264": 0.65}, "work_function_eV": 3.02, "dipole_e_Å": 1.77, "other_bonds_since_the_reactants": "Ru93–O263 formed, and Ru93–O250 parted"}, {"state": "the path's end", "is": "a minimum", "lengths_Å": {"H264–O179": 1.05, "O263–H264": 1.39, "O263–Ru88": 2.14, "O178–Ru83": 2.29, "O179–Ru88": 3.62, "O180–Ru87": 2.14}, "bonded_neighbours_Å": {"Ru83": "O178 2.29, 9 Ru at 2.55 to 2.74", "Ru87": "O180 2.14, 9 Ru at 2.57 to 2.72", "Ru88": "O263 2.14, 9 Ru at 2.52 to 2.74", "O178": "H172 1.03, P177 1.59, Ru83 2.29", "O179": "H264 1.05, P177 1.56", "O180": "P177 1.50, Ru87 2.14", "O263": "H265 1.00, Ru88 2.14, Ru93 2.18", "H264": "O179 1.05"}, "bader_charges_e": {"Ru83": 0.15, "Ru87": 0.21, "Ru88": 0.17, "O178": -1.44, "O179": -1.48, "O180": -1.48, "O263": -1.19, "H264": 0.65}, "work_function_eV": 3.01, "dipole_e_Å": 1.78, "other_bonds_since_the_reactants": "Ru93–O263 formed, and Ru93–O250 parted"}, {"state": "the surface after the step", "is": "a minimum", "lengths_Å": {"O263–Ru88": 2.13}, "bonded_neighbours_Å": {"Ru83": "9 Ru at 2.53 to 2.71", "Ru87": "9 Ru at 2.53 to 2.70", "Ru88": "O263 2.13, 9 Ru at 2.53 to 2.74", "O263": "H265 0.98, Ru88 2.13, Ru92 2.28"}, "bader_charges_e": {"Ru83": 0.05, "Ru87": 0.02, "Ru88": 0.22, "O263": -1.18}, "work_function_eV": 3.38, "dipole_e_Å": 1.47, "other_bonds_since_the_reactants": "Ru92–O263 formed, and Ru93–O250 parted"}, {"state": "the leaving gas", "is": "a molecule of PC₄H₁₁O₃", "lengths_Å": {"H264–O179": 0.96}, "bonded_neighbours_Å": {"O178": "H172 0.96, P177 1.60", "O179": "H264 0.96, P177 1.60", "O180": "P177 1.47", "H264": "O179 0.96"}, "bader_charges_e": {"O178": -1.4, "O179": -1.39, "O180": -1.54, "H264": 0.61}, "homo_lumo_gap_eV": {"r²SCAN+rVV10": 6.81}}], "vibrations_at_its_top": {"method": "r²SCAN+rVV10, harmonic, with imaginary wavenumbers written as negative", "moving_atoms": "C4H13O6P", "zero_point_energy_less_the_reactants_eV": -0.02, "wavenumbers_per_cm": [3471, 3144, 3114, 3087, 3080, 3076, 3054, 3043, 3019, 3007, 2927, 2460, 1608, 1496, 1486, 1481, 1474, 1438, 1394, 1385, 1343, 1339, 1315, 1292, 1265, 1237, 1225, 1202, 1109, 1090, 1070, 1064, 1056, 1013, 994, 932, 906, 902, 897, 890, 872, 858, 804, 785, 775, 718, 536, 510, 473, 464, 459, 447, 433, 380, 363, 361, 347, 313, 297, 281, 265, 263, 221, 196, 182, 166, 162, 142, 121, 88, 73, -82]}, "positions_Å": {"the saddle": "Ru83 5.39 3.14 12.30; Ru87 6.73 5.45 12.31; Ru88 4.02 5.50 12.23; Ru93 2.73 7.77 12.26; H172 4.16 3.22 14.66; C173 6.44 5.70 20.47; C174 6.97 4.90 19.29; C175 6.06 5.05 18.07; C176 6.44 4.12 16.91; P177 5.74 4.63 15.34; O178 5.18 3.34 14.58; O179 4.55 5.51 15.79; O180 6.67 5.38 14.43; H181 7.12 5.66 21.33; H182 6.30 6.75 20.21; H183 5.47 5.31 20.80; H184 7.07 3.85 19.57; H185 7.97 5.25 19.01; H186 5.02 4.85 18.35; H187 6.09 6.09 17.76; H188 7.52 4.07 16.77; H189 6.09 3.10 17.09; O263 3.53 6.65 13.98; H264 4.13 6.14 14.95; H265 2.66 6.25 14.29", "the surface after the step": "Ru83 5.40 3.14 12.26; Ru87 6.75 5.43 12.26; Ru88 4.11 5.47 12.28; Ru92 5.35 7.73 12.29; O263 4.51 6.57 14.06; H265 3.67 6.84 14.48"}, "notes_on_the_results": {"doubts": ["On the surface after the step, a further molecule has come loose."]}}, {"sort": "the group's replacement by the co-reactant", "equation": "C₄H₁₀O₃P* + H₂O → BuPO₃H₂ + OH* (path 2 of 2)", "reacting_bonds": {"bonds_to_form": ["H264–O179"], "bonds_to_break": ["O263–H264"], "pairs_that_the_search_drew_together": ["O263–Ru88"], "bonds_free_to_break_or_stay": ["O178–Ru83", "O179–Ru88", "O180–Ru87"]}, "outcome": "One saddle was found on the path.", "doubts": ["Some of these results are doubtful; see the notes after them."], "values": [{"quantity": "barrier, from the bound molecule to the highest saddle"}, {"quantity": "energy of the highest saddle, from the reactants apart", "eV": {"rev-vdW-DF2": -0.08, "RPBE": -0.64}}, {"quantity": "reaction energy with all the products on the surface, from the reactants apart"}, {"quantity": "reaction energy with the by-product in the gas, from the reactants apart"}, {"quantity": "desorption energy of the by-product, which includes the surface's relaxation afterwards, with no barrier searched for"}], "states": [{"state": "the saddle", "is": "a saddle", "lengths_Å": {"O263–H264": 1.29, "O263–Ru88": 2.14, "O178–Ru83": 2.3, "O179–Ru88": 3.63, "O180–Ru87": 2.12}, "angles_deg": {"O263–H264–O179": 171, "Ru88–O179–H264": 37}, "imaginary_wavenumber_per_cm": 74, "bonded_neighbours_Å": {"Ru83": "O178 2.30, 9 Ru at 2.55 to 2.73", "Ru87": "O180 2.12, 9 Ru at 2.57 to 2.72", "Ru88": "O263 2.14, 9 Ru at 2.52 to 2.73", "O178": "H172 1.04, P177 1.59, Ru83 2.30", "O179": "H264 1.10, P177 1.56", "O180": "P177 1.50, Ru87 2.12", "O263": "H265 1.00, Ru88 2.14, Ru93 2.22", "H264": "O179 1.10"}, "bader_charges_e": {"Ru83": 0.15, "Ru87": 0.21, "Ru88": 0.17, "O178": -1.45, "O179": -1.49, "O180": -1.48, "O263": -1.2, "H264": 0.65}, "work_function_eV": 3.02, "dipole_e_Å": 1.77, "other_bonds_since_the_reactants": "Ru93–O263 formed, and Ru93–O250 parted"}, {"state": "the path's end", "is": "a minimum", "lengths_Å": {"H264–O179": 1.05, "O263–H264": 1.41, "O263–Ru88": 2.13, "O178–Ru83": 2.3, "O179–Ru88": 3.65, "O180–Ru87": 2.14}, "bonded_neighbours_Å": {"Ru83": "O178 2.30, 9 Ru at 2.55 to 2.74", "Ru87": "O180 2.14, 9 Ru at 2.57 to 2.72", "Ru88": "O263 2.13, 9 Ru at 2.52 to 2.74", "O178": "H172 1.04, P177 1.59, Ru83 2.30", "O179": "H264 1.05, P177 1.56", "O180": "P177 1.50, Ru87 2.14", "O263": "H265 1.00, Ru88 2.13, Ru93 2.21", "H264": "O179 1.05"}, "bader_charges_e": {"Ru83": 0.15, "Ru87": 0.21, "Ru88": 0.18, "O178": -1.45, "O179": -1.48, "O180": -1.48, "O263": -1.19, "H264": 0.65}, "work_function_eV": 3.0, "dipole_e_Å": 1.79, "other_bonds_since_the_reactants": "Ru93–O263 formed, and Ru93–O250 parted"}, {"state": "the surface after the step", "is": "a minimum", "lengths_Å": {"O263–Ru88": 2.15}, "bonded_neighbours_Å": {"Ru83": "9 Ru at 2.53 to 2.71", "Ru87": "9 Ru at 2.52 to 2.70", "Ru88": "O263 2.15, 9 Ru at 2.53 to 2.75", "O263": "H265 0.98, Ru88 2.15, Ru92 2.23"}, "bader_charges_e": {"Ru83": 0.05, "Ru87": 0.03, "Ru88": 0.21, "O263": -1.18}, "work_function_eV": 3.26, "dipole_e_Å": 1.58, "other_bonds_since_the_reactants": "Ru92–O263 formed, and Ru93–O250 parted"}], "notes_on_the_results": {"doubts": ["On the surface after the step, a further molecule has come loose.", "The path's start lies 0.49 eV above the adsorbed complex. No path up to it was converged, so a higher saddle may lie there."]}}], "notes_on_the_results": {"doubts": ["The face has rearranged under the bound molecule, in that 1 of its Ru–O bonds parted. The binding includes that, and no barrier to it was searched for."]}, "run_times": ["r²SCAN+rVV10 relaxation, with the learned potential PET-MAD choosing the steps, 5 runs (262 to 265 atoms): 189 to 1,234 s each on 32 vCPUs (AMD EPYC, Intel Xeon).", "r²SCAN+rVV10 single point, with a search for lower electronic states, 15 runs (246 to 265 atoms): 1,267 to 3,957 s each on 32 vCPUs (AMD EPYC, Intel Xeon).", "r²SCAN+rVV10 relaxation of a molecule in the DFT code, with the learned potential PET-MAD choosing the steps, 3 runs (3 to 19 atoms): 14 to 58 s each on 8 vCPUs (AMD EPYC, Intel Xeon).", "r²SCAN+rVV10 single point of a molecule in the DFT code, with a search for lower electronic states, 3 runs (3 to 19 atoms): 15 to 78 s each on 8 vCPUs (AMD EPYC, Intel Xeon).", "search for the step's paths with the learned potential PET-MAD and D3(BJ) (265 atoms): 9,303 s on 32 vCPUs (AMD EPYC).", "r²SCAN+rVV10 search for saddles and their ends in the DFT code, with the learned potential PET-MAD choosing the steps, 2 runs (265 atoms): 1,393 to 6,376 s each on 32 vCPUs (Intel Xeon).", "r²SCAN+rVV10 relaxation, with the learned potential PET-MAD choosing the steps, 4 runs (246 atoms): 374 to 3,454 s each on 16 vCPUs (AMD EPYC, Intel Xeon).", "a run of the DFT code that needed more memory, 4 runs (246 atoms): 814 to 1,568 s each on 16 vCPUs (AMD EPYC, Intel Xeon).", "anneals by molecular dynamics, and relaxations with a learned potential, and not DFT, 2 runs (246 atoms): 35 to 60 s each on one shared H100.", "rev-vdW-DF2 single point of a molecule in the DFT code, with a search for lower electronic states, 3 runs (3 to 19 atoms): 9 to 38 s each on 8 vCPUs (AMD EPYC).", "optB88-vdW single point of a molecule in the DFT code, with a search for lower electronic states, 3 runs (3 to 19 atoms): 16 to 40 s each on 8 vCPUs (AMD EPYC).", "RPBE single point of a molecule in the DFT code, with a search for lower electronic states, 3 runs (3 to 19 atoms): 6 to 29 s each on 8 vCPUs (AMD EPYC).", "rev-vdW-DF2 single point, with a search for lower electronic states (262 atoms): 566 s on 32 vCPUs (AMD EPYC).", "optB88-vdW single point, with a search for lower electronic states (262 atoms): 851 s on 32 vCPUs (Intel Xeon).", "RPBE single point, with a search for lower electronic states (262 atoms): 782 s on 32 vCPUs (Intel Xeon).", "rev-vdW-DF2 single points on 4 structures in the DFT code, with a search for lower electronic states, 2 runs (265 atoms): 2,247 to 3,491 s each on 32 vCPUs (AMD EPYC, Intel Xeon).", "optB88-vdW single points on 4 structures in the DFT code, with a search for lower electronic states, 2 runs (265 atoms): 2,156 to 6,963 s each on 32 vCPUs (AMD EPYC, Intel Xeon).", "RPBE single points on 4 structures in the DFT code, with a search for lower electronic states, 2 runs (265 atoms): 2,330 to 2,375 s each on 32 vCPUs (AMD EPYC).", "r²SCAN+rVV10 force constants by finite differences in the DFT code, 14 runs (262 to 265 atoms): 2,539 to 4,548 s each on 32 vCPUs (AMD EPYC, Intel Xeon).", "r²SCAN+rVV10 force constants by finite differences in the DFT code, 2 runs (3 to 19 atoms): 57 to 663 s each on 8 vCPUs (AMD EPYC).", "r²SCAN+rVV10 force constants by finite differences in the DFT code (246 atoms): 3,730 s on 16 vCPUs (Intel Xeon)."]}